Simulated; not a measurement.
{"formula": "NaInSe2", "space_group": "R-3m", "property": "the gap in a hybrid that is tuned to an exact condition in this crystal", "method": {"name": "an optimally tuned hybrid, starting from the crystal as relaxed in r²SCAN", "program": "Our DFT code; Quantum ESPRESSO 7.5 and the patched development version 8.0dev_s227 for the tuning; Wannier90 4.0.3", "run_in": "an optimally tuned hybrid with spin–orbit coupling", "in_general": "It is a PBE-based variant of Wing et al.'s hybrid (arXiv:2012.03278). Exact exchange has a share 1/ε∞ at long range. At short range it is tuned until removing an electron from a valence Wannier function costs its level's depth. Elements beyond Ni bring spin–orbit coupling. On 16 simple solids' measured cells, ours missed measured gaps by 0.13 eV on average, 0.4 at worst, allowing for omitted zero-point motion. Quantum ESPRESSO gives the energies, Wannier90 the function, pydefect the images' term and our DFT code the bands. Our own scripts find the share and the function's level and spread, and take spin–orbit coupling and off-mesh edges from a simpler hybrid.", "caveats": ["With r²SCAN's permittivity in place of a hybrid's, this version's gaps lay 0.1 eV under the published method's on average in 16 solids, and 0.3 eV under at most."]}, "notes": ["The crystal as relaxed in r²SCAN was calculated, with no atom moved, in a hybrid based on PBE whose share of exact exchange changes smoothly with the distance between electrons, from one value to another, and is half-way at 1.3 Å. That distance, set by a range parameter of 0.2 per bohr, is held fixed. Quantum ESPRESSO and Wannier90 tuned the share, and our DFT code gave the bands.", "The share at short range was tuned on a Wannier function of the topmost isolated valence bands (6 per formula unit), the one whose mean level was highest in a first trial. Its centre is at Se, and its spread is 2.85 Å²."], "values": {"band_gap_by_the_optimally_tuned_hybrid_in_eV": 2.12, "excess_of_the_least_direct_gap_over_the_band_gap_by_the_optimally_tuned_hybrid_in_eV": 0.19, "tuned_share_of_exact_exchange_at_short_range_in_%": 27.3, "spread_of_the_Wannier_function_that_it's_tuned_on_in_Å²": 2.85}, "structure": {"cell": {"a": 3.997, "c": 20.88}, "sites": [["Na", "3a", 0, 0, 0], ["In", "3b", 0, 0, 0.5], ["Se", "6c", 0, 0, 0.2406]], "relaxed_in": "r²SCAN", "starting_structure": "a measured one from the Crystallography Open Database"}, "notes_on_the_results": {"notes": ["At long range the share is 15.4%, the inverse of the electronic permittivity, which by perturbation theory in r²SCAN is 6.47, the mean of the principal values 5.14, 7.14 and 7.14.", "In exact theory, taking an electron out of the highest filled level costs just that level's depth. A solid's bands are too spread out to show whether a hybrid obeys this, so it is asked of the function. In a cell of 44 atoms, with 0.32 eV added for the hole's periodic images, taking the electron out cost 0.02 eV more than the depth at a share of 26%, and 0.05 eV less than the depth at a share of 30%. A straight line through those gives the tuned share, 27.3%. An error of a tenth in the images' term would move that by 1.8 points.", "Band gap in the tuned hybrid, with spin–orbit coupling: 2.12 eV, indirect, from the zone-boundary point k = (0, 0, 1.5) to the zone-boundary point k = (0, 0.5, 1). The least direct gap is 2.31 eV, at Γ. Without the coupling the band gap is 2.18 eV. Here k is in the reciprocal axes of the conventional cell."]}, "run_times": {"this_calculation": ["Our DFT code, r²SCAN DFPT permittivity and Born charges with their ground state (4 atoms, 196 k-points, 1,728-point k-mesh for the field's response in a reduced basis): 1.9 min on 16 vCPUs (AMD EPYC).", "pydefect, image-charge correction: 2 s on 4 vCPUs (AMD EPYC).", "Our DFT code, PBE-based global hybrid single point with band energies (4 atoms, 196 k-points, bands at 3 k-points): 33 s on 16 vCPUs (AMD EPYC).", "Our DFT code, range-separated hybrid single point (4 atoms, 196 k-points): 19 s on 16 vCPUs (AMD EPYC).", "Our DFT code, r²SCAN+SOC single point with band energies (4 atoms, 64 k-points, with a search for the band edges over many further k-points): 25 s on 16 vCPUs (Intel Xeon).", "Our DFT code, PBE-based global hybrid+SOC single point with band energies (4 atoms, 196 k-points, bands at 2 k-points): 3.0 min on 16 vCPUs (Intel Xeon)."]}}